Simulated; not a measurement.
{"material": "amorphous SiO₂/largely crystalline HfO₂ with an oxide layer of 75% Ga and 25% Sm", "family": "dipole layers between amorphous silica and largely crystalline hafnia", "design": {"dopant": "Ga", "codopant": "Sm", "share": 25}, "added_cations_1e14_per_cm2": {"Ga": 5.44, "Sm": 1.81}, "method": "Learned potentials made this structure. NEP89 quenched the two films, and PET-MAD relaxed them, and then, with every mass set to 25 u, melted the middle of the stack at 5000 K, held it at 3200 K for 4.5 ps, cooled it to 1400 K in 9 ps and then to 100 K, and relaxed it. r²SCAN in our DFT code at 500 eV (PAW, Γ point, dipole correction) then relaxed it for up to 12 steps, towards 0.12 eV/Å. Atoms tagged 0 stayed where the potentials put them, and those tagged 2 moved as one body. The undoped stacks' and crystalline oxides' values were calculated beforehand in our DFT code, with the same PAW files. A threshold shift is the vacuum step of a blank, which is the same stack with a layer of HfO₂, less this stack's. The learned potential is poor for open 4f shells, so it melted Y in place of Sm, and only the DFT relaxation tells the two apart. There Sm is trivalent, with its 4f electrons held in the core, so their levels are left out of the gap.", "check_against_measurements": "This method missed its check: for six elements, differences between mean shifts were 0.32 V off, where 0.25 was allowed and predicting no change gives 0.44. That supports a large change's direction, and not its size. The other quantities are unchecked. No measured shift was compared for Ga. No measured shift was compared for Sm.", "limits": "There is no silicon channel, gate metal or fixed charge, and the layer was put at the interface by hand. The potentials have no explicit long-range electrostatics. PET-MAD's energies favour large dipoles more than r²SCAN's do, so it probably exaggerates differences between layers. The slab's free faces can set its gap. The melt's height is fixed by an assumed volume for each oxide, which the added thickness mostly repeats.", "note": "This is one small glass. Its step scatters from glass to glass by 0.6 to 1.2 V, depending on the layer, so only the mean of many is a prediction. A state's shares are as our DFT code divides it among the atoms, and another division would give other shares.", "caution": "Some of these results are doubtful; see the notes after them.", "zero_of_the_shifts": "The blank only adds HfO₂ to HfO₂, which should shift nothing, yet its vacuum step lies 0.26 ± 0.05 V from that of the stack with no layer, for an unknown cause. So the zero of these shifts is unsure by about that much, and those from the blank were mostly more negative than the measured ones. This layer's mean shift is negative from the blank and positive from the stack with no layer, so the calculation doesn't show which way it moves a threshold.", "threshold_shift_of_all_cells_V": {"mean": -0.118, "standard_error": 0.086, "cells": 127, "mean_from_the_stack_with_no_layer": 0.145}, "r2SCAN": {"vacuum_step_hafnia_less_silica_eV": -1.624, "slab_gap_eV": 3.826, "highest_filled_state_shares": {"O": 0.94, "Si": 0.0, "Hf": 0.01, "Ga": 0.04, "Sm": 0.0}, "lowest_empty_state_shares": {"O": 0.4, "Si": 0.0, "Hf": 0.59, "Ga": 0.01, "Sm": 0.0}, "threshold_shift_V": 0.597, "largest_force_left_eV_per_angstrom": 0.176, "dopants": {"Ga": {"effective_coordination_number": 3.99, "oxygen_bond_angstrom": 1.87, "share_of_its_oxygens_on_Si": 0.26, "share_of_its_oxygens_on_Hf": 0.61}, "Sm": {"effective_coordination_number": 5.82, "oxygen_bond_angstrom": 2.357, "share_of_its_oxygens_on_Si": 0.17, "share_of_its_oxygens_on_Hf": 0.75}}, "Si_O_Si_bridges": 45, "oxygens_on_one_Si": 6, "O_O_bonds": 0}, "structure_from_the_learned_potentials": {"cell_angstrom": [10.5, 10.5, 29.0], "elements": "O Si O Si O O O O O O Si O Si O O O O Si O Si O O O Si O O Si O O O O Si Si Si O O Si O Si O O O O O O O Si Si Si O Si O Si Si O Si O O O O Si O Si Si O O O O O O Si O O Hf O O O O O O O Hf O O Hf O O Hf Hf Hf Hf O O O O O Hf O O O O O Hf O Hf Hf Hf O Hf O Hf Hf O O O Hf O Hf Hf O O O O Hf O O O O O O Hf O O Hf O O Hf O O Hf Hf O O O Ga O O O O O Ga O O O Ga Ga O Ga O O Ga Sm O Sm", "tags": "10001100010110110101101110011001111100011100111000100111100001000000010011211212221112221112221121211221212112211211211221221222211222112112221111111111111111111111", "positions_angstrom": [[1.195, 2.699, 10.689], [8.499, 0.38, 6.619], [6.005, 5.307, 8.211], [9.253, 5.872, 7.154], [7.573, 1.794, 12.026], [7.028, 3.611, 10.064], [2.183, 1.842, 8.4], [8.112, 10.235, 8.062], [0.698, 2.908, 6.479], [6.424, 8.835, 9.29], [9.8, 2.844, 7.326], [9.795, 5.484, 10.504], [0.98, 1.631, 9.511], [5.594, 0.103, 7.593], [3.11, 3.395, 12.329], [7.293, 9.436, 11.721], [1.512, 9.627, 8.068], [6.619, 8.239, 10.754], [10.091, 1.973, 8.663], [9.028, 6.819, 10.01], [4.522, 4.244, 10.175], [7.318, 10.379, 5.607], [6.335, 0.746, 10.106], [4.37, 4.305, 11.838], [1.109, 8.829, 12.237], [7.854, 5.862, 6.322], [1.434, 7.113, 6.305], [3.049, 0.044, 11.796], [2.595, 8.55, 10.054], [1.994, 0.681, 6.039], [9.397, 4.352, 7.693], [10.18, 8.096, 12.271], [1.938, 9.681, 11.077], [1.523, 2.951, 12.261], [9.359, 8.795, 13.502], [4.777, 5.527, 16.165], [5.011, 2.874, 6.404], [5.503, 6.865, 6.104], [4.252, 7.87, 6.112], [7.53, 6.896, 10.653], [5.24, 7.838, 11.435], [0.932, 0.191, 10.268], [9.069, 6.907, 8.417], [4.816, 9.271, 5.396], [9.723, 8.111, 10.717], [4.172, 5.787, 12.525], [7.234, 3.366, 11.682], [2.5, 8.381, 8.46], [2.096, 2.129, 6.795], [8.59, 2.023, 6.597], [4.762, 7.279, 12.885], [5.71, 4.23, 5.823], [5.738, 3.947, 9.087], [9.845, 5.069, 12.08], [8.444, 4.268, 12.32], [6.622, 0.49, 11.724], [0.628, 4.282, 12.589], [1.685, 7.072, 7.924], [0.053, 6.23, 6.186], [9.991, 10.393, 6.313], [1.025, 9.971, 6.538], [5.808, 3.738, 12.378], [6.66, 10.376, 8.774], [6.28, 5.552, 6.61], [3.852, 8.416, 7.578], [5.303, 1.534, 5.522], [3.381, 3.003, 6.37], [5.571, 2.79, 7.949], [1.128, 8.597, 5.71], [0.993, 1.81, 13.266], [5.718, 0.02, 5.969], [2.946, 6.941, 5.619], [4.696, 2.679, 19.518], [6.258, 6.953, 16.147], [6.472, 9.257, 21.784], [4.936, 5.328, 19.854], [1.341, 0.12, 19.801], [6.469, 4.01, 21.786], [5.676, 1.683, 15.764], [8.222, 3.684, 23.597], [8.221, 8.935, 23.597], [4.719, 5.124, 22.079], [8.192, 7.057, 15.419], [1.264, 2.626, 19.143], [10.121, 1.517, 19.534], [9.97, 9.258, 21.781], [1.228, 1.242, 23.544], [8.22, 10.373, 22.071], [9.935, 6.594, 19.425], [4.721, 9.308, 18.136], [4.876, 4.313, 18.016], [9.973, 1.283, 21.59], [4.722, 1.242, 23.544], [2.968, 4.011, 21.786], [9.862, 8.077, 17.717], [6.513, 0.164, 18.038], [4.722, 10.372, 22.072], [4.664, 0.113, 19.908], [1.218, 3.682, 23.604], [6.584, 8.178, 17.865], [8.138, 5.402, 19.982], [6.471, 6.534, 21.594], [2.97, 7.788, 23.176], [0.982, 7.956, 19.626], [2.97, 2.535, 23.171], [3.072, 1.531, 19.364], [9.971, 2.537, 23.172], [8.873, 1.082, 15.042], [1.024, 9.384, 18.064], [1.216, 8.935, 23.598], [1.22, 5.122, 22.079], [8.203, 9.42, 18.393], [8.266, 7.932, 19.752], [2.973, 1.288, 21.584], [4.687, 7.888, 19.592], [2.75, 6.889, 19.552], [4.716, 3.682, 23.6], [6.475, 6.805, 19.533], [0.362, 1.041, 15.026], [9.974, 4.007, 21.785], [8.213, 1.245, 23.541], [1.178, 5.47, 19.933], [1.227, 6.494, 23.548], [1.219, 10.374, 22.071], [8.187, 0.164, 19.994], [2.975, 6.538, 21.592], [2.969, 9.262, 21.789], [9.97, 6.534, 21.594], [8.222, 6.494, 23.55], [6.12, 7.166, 13.868], [6.517, 1.631, 19.42], [6.469, 1.284, 21.585], [4.722, 8.931, 23.597], [6.471, 7.786, 23.176], [3.443, 2.998, 17.224], [9.736, 5.075, 17.944], [9.971, 7.79, 23.173], [8.5, 2.652, 19.423], [2.776, 8.323, 17.995], [6.468, 2.536, 23.169], [8.222, 5.124, 22.077], [4.721, 6.491, 23.554], [6.983, 9.444, 15.336], [6.613, 3.199, 18.02], [3.256, 6.739, 16.433], [5.547, 0.41, 12.906], [10.052, 6.536, 12.849], [6.694, 5.678, 17.804], [3.778, 8.348, 13.56], [0.727, 2.476, 16.222], [7.638, 8.335, 14.06], [3.058, 5.595, 18.043], [3.35, 0.38, 17.678], [4.571, 8.107, 16.363], [3.903, 1.499, 16.117], [7.101, 0.765, 15.261], [9.84, 0.2, 18.052], [3.849, 10.238, 13.403], [3.021, 0.644, 14.79], [1.532, 6.336, 15.982], [8.116, 4.26, 18.455], [1.307, 4.146, 17.426], [0.746, 9.634, 15.992], [10.334, 7.614, 15.507]]}, "structure_after_r2SCAN": {"cell_angstrom": [10.5, 10.5, 29.0], "elements": "O Si O Si O O O O O O Si O Si O O O O Si O Si O O O Si O O Si O O O O Si Si Si O O Si O Si O O O O O O O Si Si Si O Si O Si Si O Si O O O O Si O Si Si O O O O O O Si O O Hf O O O O O O O Hf O O Hf O O Hf Hf Hf Hf O O O O O Hf O O O O O Hf O Hf Hf Hf O Hf O Hf Hf O O O Hf O Hf Hf O O O O Hf O O O O O O Hf O O Hf O O Hf O O Hf Hf O O O Ga O O O O O Ga O O O Ga Ga O Ga O O Ga Sm O Sm", "tags": "10001100010110110101101110011001111100011100111000100111100001000000010011211212221112221112221121211221212112211211211221221222211222112112221111111111111111111111", "positions_angstrom": [[1.208, 2.746, 10.67], [8.499, 0.38, 6.619], [6.005, 5.307, 8.211], [9.253, 5.872, 7.154], [7.658, 1.824, 11.973], [7.054, 3.634, 10.042], [2.183, 1.842, 8.4], [8.112, 10.235, 8.062], [0.698, 2.908, 6.479], [6.476, 8.829, 9.258], [9.8, 2.844, 7.326], [9.876, 5.5, 10.46], [0.984, 1.655, 9.509], [5.594, 0.103, 7.593], [3.16, 3.442, 12.321], [7.327, 9.44, 11.714], [1.512, 9.627, 8.068], [6.666, 8.242, 10.715], [10.091, 1.973, 8.663], [9.104, 6.838, 9.991], [4.54, 4.246, 10.174], [7.318, 10.379, 5.607], [6.368, 0.759, 10.086], [4.435, 4.321, 11.832], [1.276, 8.8, 12.174], [7.854, 5.862, 6.322], [1.434, 7.113, 6.305], [3.125, 0.107, 11.712], [2.662, 8.573, 10.032], [1.994, 0.681, 6.039], [9.397, 4.352, 7.693], [10.306, 8.175, 12.112], [2.023, 9.722, 11.023], [1.581, 3.006, 12.228], [9.51, 8.988, 13.248], [5.271, 5.44, 15.703], [5.011, 2.874, 6.404], [5.503, 6.865, 6.104], [4.252, 7.87, 6.112], [7.639, 6.943, 10.697], [5.245, 7.837, 11.289], [0.958, 0.216, 10.272], [9.069, 6.907, 8.417], [4.816, 9.271, 5.396], [9.864, 8.153, 10.568], [4.263, 5.807, 12.506], [7.295, 3.396, 11.654], [2.5, 8.381, 8.46], [2.096, 2.129, 6.795], [8.59, 2.023, 6.597], [4.882, 7.3, 12.773], [5.71, 4.23, 5.823], [5.738, 3.947, 9.087], [9.912, 5.114, 12.037], [8.508, 4.316, 12.279], [6.684, 0.538, 11.686], [0.688, 4.34, 12.583], [1.685, 7.072, 7.924], [0.053, 6.23, 6.186], [9.991, 10.393, 6.313], [1.025, 9.971, 6.538], [5.873, 3.755, 12.36], [6.66, 10.376, 8.774], [6.28, 5.552, 6.61], [3.852, 8.416, 7.578], [5.303, 1.534, 5.522], [3.381, 3.003, 6.37], [5.571, 2.79, 7.949], [1.128, 8.597, 5.71], [1.078, 1.873, 13.241], [5.718, 0.02, 5.969], [2.946, 6.941, 5.619], [5.264, 2.717, 19.121], [6.665, 6.998, 15.787], [7.011, 9.292, 21.364], [5.467, 5.347, 19.468], [1.874, 0.175, 19.412], [7.009, 4.045, 21.366], [5.99, 1.909, 15.425], [8.762, 3.719, 23.177], [8.761, 8.97, 23.178], [5.259, 5.159, 21.659], [8.507, 7.241, 15.056], [1.846, 2.719, 18.976], [10.697, 1.596, 19.11], [10.51, 9.293, 21.361], [1.768, 1.277, 23.124], [8.76, 10.408, 21.651], [10.406, 6.652, 19.024], [5.172, 9.329, 17.772], [5.393, 4.33, 17.634], [10.513, 1.318, 21.17], [5.262, 1.277, 23.124], [3.507, 4.046, 21.366], [10.319, 8.089, 17.374], [7.158, 0.336, 17.476], [5.261, 10.407, 21.652], [5.291, 0.155, 19.475], [1.758, 3.717, 23.184], [7.044, 8.281, 17.522], [8.651, 5.427, 19.57], [7.01, 6.569, 21.175], [3.51, 7.823, 22.756], [1.452, 7.987, 19.27], [3.509, 2.57, 22.751], [3.604, 1.615, 18.978], [10.51, 2.572, 22.752], [9.169, 0.964, 15.143], [1.501, 9.396, 17.74], [1.756, 8.97, 23.178], [1.76, 5.158, 21.659], [8.721, 9.441, 18.007], [8.754, 7.967, 19.385], [3.512, 1.323, 21.164], [5.195, 7.926, 19.257], [3.27, 6.969, 19.161], [5.256, 3.717, 23.18], [6.961, 6.858, 19.14], [0.636, 1.021, 15.0], [10.513, 4.042, 21.365], [8.753, 1.28, 23.122], [1.684, 5.503, 19.455], [1.766, 6.53, 23.128], [1.759, 10.409, 21.651], [8.648, 0.194, 19.579], [3.515, 6.573, 21.172], [3.508, 9.297, 21.369], [10.51, 6.569, 21.174], [8.762, 6.529, 23.13], [6.331, 7.243, 13.598], [7.08, 1.684, 19.012], [7.008, 1.32, 21.166], [5.261, 8.967, 23.178], [7.011, 7.821, 22.756], [3.846, 3.059, 16.976], [10.16, 5.211, 17.486], [10.51, 7.825, 22.754], [9.055, 2.704, 19.013], [3.288, 8.504, 17.787], [7.008, 2.572, 22.749], [8.762, 5.159, 21.657], [5.26, 6.526, 23.134], [7.017, 9.524, 15.042], [7.158, 3.254, 17.614], [3.757, 6.583, 15.916], [5.566, 0.462, 12.786], [10.161, 6.624, 12.736], [7.142, 5.744, 17.416], [3.9, 8.348, 13.492], [1.015, 2.356, 16.323], [7.779, 8.574, 13.73], [3.654, 5.714, 17.66], [3.875, 0.45, 17.326], [4.928, 8.022, 16.098], [4.266, 1.602, 15.797], [7.383, 0.779, 15.47], [10.365, 0.198, 17.723], [3.947, 10.243, 13.291], [3.185, 0.752, 14.625], [1.999, 6.247, 15.639], [8.626, 4.308, 18.036], [1.778, 4.271, 17.177], [1.175, 9.591, 15.681], [10.744, 7.575, 15.121]]}, "notes_on_the_results": {"known_limit": "Where our DFT code holds a lanthanide's 4f shell in the core, it uses pslibrary's PAW files with an added f projector. That projector was set by agreement with VASP, so a repeat in VASP isn't wholly independent. "}, "run_times": ["melt and quench of 2 cells with the learned potential PET-MAD, 64 runs (164 atoms): 2,119 to 5,181 s each on 4 vCPUs (AMD EPYC, Intel Xeon).", "r²SCAN relaxation in our DFT code, 128 runs (164 atoms): 123 to 855 s each on 16 vCPUs (AMD EPYC, Intel Xeon).", "HSE06 single point in our DFT code, 4 runs (164 atoms): 440 to 937 s each on 16 vCPUs (AMD EPYC, Intel Xeon)."]}